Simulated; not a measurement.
{"material": "monolayer h-BN on Sb(0001)", "family": "monolayer boron nitride on conductors", "design": {"channel": "h-BN", "contact": "Sb", "face": null}, "system": "monolayer h-BN on Sb(0001)", "channel": "h-BN", "contact": "Sb", "contact_structure": "arsenic type", "contact_face": "(0001)", "method": "One unstrained sheet on a slab of the contact, relaxed in r²SCAN+rVV10 by our DFT code, with 0.1 eV of Gaussian smearing, from a structure that the learned potential PET-MAD had chosen and relaxed. The free sheet's HSE06 band edges, with spin–orbit shifts from r²SCAN in VASP, are placed by the electrostatic potential at the sheet's innermost atoms. The values are the cells' weighted mean.", "check_against_measurements": {"summary": "Against published spectra on nine clean conductors (graphite, and faces of Cu, Ni, Pt, Ir, Rh and Ru, such as those of Fernandez et al.), the hole barriers were all too low, by 0.49 eV on average. The change from one contact to another was 0.40 eV off (root mean square), against 0.93 for predicting no change, or 0.39 against 0.52 without Ni. Rh counts at the upper of its two bands, and Ru at an upper band that was read by eye from a figure of Brugger et al. (2008). With the value that they state, the change is 1.14 eV off, against 1.44. A tenth measured contact gave no result. The other properties, the metallic compounds and the layered conductors but graphite weren't compared. These figures are from single relaxations, with no second start close to the contact.", "properties": {"hole barrier": {"bar": "missed, with an error in a change of 1.14 eV if Ru counts at its source's own value, against a bar of 0.40 and 1.44 for predicting no change, though the least resolved change rests on the 0.40 eV that its upper band gives", "least_change_taken_as_resolved": "0.4 eV"}}}, "known_limit": "A grown sheet's large moiré, with its tightly and loosely bound regions, isn't represented. Free h-BN's calculated conduction edge lies at Γ and near the vacuum level, so it is probably a diffuse state outside the sheet, which a contact would move. It was shifted rigidly all the same. The barrier to the sheet's own band at K is about 0.5 eV higher. The relaxation finds one minimum, from a learned potential's choice, though the sheet may have both a close one and a distant one.", "limits": "This is an ideal, clean and static contact to an undoped sheet, unlike a metal that is evaporated straight onto one. The free sheet's edges are moved rigidly, which leaves out the contact's screening of the gap and the mixing of their states. Barriers read from transistors can be far lower. Only pure Fe, Co and Ni have spin, and no charge density wave is looked for. The sheet can shift one thin slab's work function by up to about 0.3 eV.", "definitions": "The electron barrier is the sheet's conduction edge less the Fermi level, and the hole barrier the Fermi level less its valence edge. The spacing is between the two facing planes of atoms. The work of separation parts the two without letting either relax.", "free_sheet": {"structure": "honeycomb", "lattice_A": [2.499, 2.499], "ionisation_energy_eV": 6.576, "electron_affinity_eV": 0.955}, "values": {"electron_barrier_eV": 3.039, "hole_barrier_eV": 2.582, "work_function_of_slab_underside_eV": 4.284, "vacuum_level_change_on_adding_sheet_eV": -0.238, "rigid_work_of_separation_J_per_m2": 0.223, "spacing_between_outer_planes_A": 3.631}, "cells": [{"contact_thickness": "6 planes", "contact_strains": [0.0004, 0.0004], "area_A2": 16.23, "weight": 0.5, "values": {"electron_barrier_eV": 3.029, "hole_barrier_eV": 2.592, "work_function_of_slab_underside_eV": 4.271, "vacuum_level_change_on_adding_sheet_eV": -0.234, "rigid_work_of_separation_J_per_m2": 0.222, "spacing_between_outer_planes_A": 3.636}, "largest_force_eV_per_A": 0.038, "structure_from_learned_potential": {"cell_A": [[0.0, 4.329, 0.0], [-3.749, -2.165, 0.0], [0.0, 0.0, 26.879]], "symbols": ["B", "N", "B", "N", "B", "N", "Sb", "Sb", "Sb", "Sb", "Sb", "Sb"], "positions_A": [[-4.821, 1.549, 19.877], [-4.82, 2.992, 19.879], [-2.321, 1.549, 19.875], [-2.322, 2.992, 19.871], [-3.571, 3.714, 19.875], [-3.571, 5.157, 19.878], [-0.013, -0.007, 16.246], [-1.262, 2.16, 14.741], [-2.499, 0.0, 12.416], [-3.749, -2.165, 10.913], [-1.25, 2.165, 8.5], [-2.499, 0.0, 7.0]]}, "structure_after_dft": {"cell_A": [[0.0, 4.329, 0.0], [-3.749, -2.165, 0.0], [0.0, 0.0, 26.879]], "symbols": ["B", "N", "B", "N", "B", "N", "Sb", "Sb", "Sb", "Sb", "Sb", "Sb"], "positions_A": [[-4.822, 1.549, 19.862], [-4.822, 2.992, 19.868], [-2.322, 1.548, 19.863], [-2.322, 2.992, 19.861], [-3.572, 3.713, 19.863], [-3.572, 5.156, 19.868], [0.0, -0.0, 16.229], [-1.249, 2.164, 14.721], [-2.499, 0.0, 12.388], [-3.749, -2.165, 10.894], [-1.25, 2.165, 8.588], [-2.499, 0.0, 7.08]]}}, {"contact_thickness": "8 planes", "contact_strains": [0.0004, 0.0004], "area_A2": 16.23, "weight": 0.5, "values": {"electron_barrier_eV": 3.048, "hole_barrier_eV": 2.572, "work_function_of_slab_underside_eV": 4.296, "vacuum_level_change_on_adding_sheet_eV": -0.242, "rigid_work_of_separation_J_per_m2": 0.224, "spacing_between_outer_planes_A": 3.627}, "largest_force_eV_per_A": 0.013, "structure_from_learned_potential": {"cell_A": [[0.0, 4.329, 0.0], [-3.749, -2.165, 0.0], [0.0, 0.0, 30.758]], "symbols": ["B", "N", "B", "N", "B", "N", "Sb", "Sb", "Sb", "Sb", "Sb", "Sb", "Sb", "Sb"], "positions_A": [[-4.805, 1.573, 23.756], [-4.804, 3.016, 23.758], [-2.305, 1.573, 23.754], [-2.306, 3.016, 23.752], [-3.555, 3.738, 23.755], [-3.555, 5.181, 23.755], [-0.011, 0.004, 20.132], [-1.261, 2.169, 18.622], [-2.499, 0.0, 16.313], [-3.749, -2.165, 14.814], [-1.25, 2.165, 12.368], [-2.499, 0.0, 10.868], [-3.749, -2.165, 8.504], [-1.25, 2.165, 7.0]]}, "structure_after_dft": {"cell_A": [[0.0, 4.329, 0.0], [-3.749, -2.165, 0.0], [0.0, 0.0, 30.758]], "symbols": ["B", "N", "B", "N", "B", "N", "Sb", "Sb", "Sb", "Sb", "Sb", "Sb", "Sb", "Sb"], "positions_A": [[-4.811, 1.562, 23.703], [-4.811, 3.004, 23.708], [-2.312, 1.561, 23.704], [-2.311, 3.005, 23.701], [-3.561, 3.726, 23.704], [-3.561, 5.169, 23.708], [0.0, 0.001, 20.077], [-1.249, 2.165, 18.571], [-2.499, 0.0, 16.27], [-3.749, -2.165, 14.77], [-1.25, 2.165, 12.47], [-2.499, 0.0, 10.97], [-3.749, -2.165, 8.661], [-1.25, 2.165, 7.154]]}}], "run_times": ["starting structure from the learned potential PET-MAD, 2 runs (12 to 14 atoms): 20 s each on 16 vCPUs (AMD EPYC).", "r²SCAN+rVV10 relaxation in our DFT code, 2 runs (12 to 14 atoms): 21 to 37 s each on 16 vCPUs (AMD EPYC).", "r²SCAN+rVV10 single point in our DFT code, 2 runs (12 to 14 atoms): 17 to 18 s each on 16 vCPUs (AMD EPYC).", "r²SCAN+rVV10 single points on the whole and its two parts in our DFT code, 2 runs (12 to 14 atoms): 17 to 19 s each on 16 vCPUs (AMD EPYC)."]}